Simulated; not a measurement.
{"formula": "Ti4BiSb", "space_group": "I4mm", "property": "magnetic moments under pressure", "method": {"name": "r²SCAN, from cells of slightly less and more volume with the shape and atoms relaxed, at 0 K", "program": "dft", "known_error": "In our tests of r²SCAN on three strongly magnetic metals, the net moment's fall with pressure was within 12% of the measured one in two of them, but three times too small in YFe₂, and in 29 crystals whose d ln m/d ln V was 1 or more, another meta-GGA found no magnetic order in half, and typically differed by a factor of two in the rest."}, "notes": ["The values leave out spin–orbit coupling.", "The remaining notes are on the crystal's structure and ground state.", "r²SCAN can give a metal moments that are too large, or that the real one lacks, and can choose the wrong order."], "values": {"log_moment_slope_with_log_volume": 2.65, "hydrostatic_bulk_modulus_GPa": 89.9}, "structure": {"cell": {"a": 4.043, "c": 14.608}, "sites": [["Ti", "2a", 0, 0, 0], ["Ti", "2a", 0, 0, 0.3227], ["Ti", "4b", 0, 0.5, 0.1543], ["Bi", "2a", 0, 0, 0.8029], ["Sb", "2a", 0, 0, 0.5156]], "relaxed_in": "r²SCAN", "starting_structure": "a calculated one from the Open Quantum Materials Database"}, "ground_state": {"method": "r²SCAN", "program": "dft", "energy_above_hull_meV_per_atom": 20, "magnetic_order": "ferrimagnetic"}, "notes_on_the_results": {"notes": ["With 2% less and more volume (steps of 0.02 in ln V), and the shape and atoms relaxed, in the same magnetic order, the pressure changes by +1.89 and −1.71 GPa, which is a bulk modulus of 89.9 GPa. Each 1% of volume changes a by 0.41% and c by 0.18%.", "The integral of the spin density's size, which is 0.66 μB per atom, changes by −5.46% when squeezed and by +5.13% when stretched, so d ln m/d ln V is 2.65. The net moment changes by −0.034 and +0.028 μB per formula unit."]}, "run_times": {"this_property": ["r²SCAN relaxation in a fixed cell, 5 runs (6 atoms, 800 k-points, spin-polarised): from 16 s (1 step) to 27 s (4 steps) on 16 vCPUs (AMD EPYC), summing to 1.7 min."]}}